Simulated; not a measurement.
{"formula": "Mg2Cd2Te3Se", "space_group": "C2", "property": "point defect", "of": {"defect": "In on Cd's site"}, "method": {"name": "r²SCAN+rVV10 supercell at one k-point, searched from several starting structures in PBEsol, corrected for its size, and set against HSE06's band edges", "program": "VASP 6.6.1, with our DFT code for the band edges and the permittivity, and pydefect 0.10.1 for the correction"}, "notes": ["Charges from +1 to −1 were calculated, in a supercell of 48 atoms whose images lie 11.9 Å apart. There, at one mean-value k-point, away from Γ, VASP relaxed twelve defect structures with PBEsol, and then, with r²SCAN+rVV10, the best at each charge that the defect held. A relaxation stops, often at its first step in the second functional, once it is predicted to gain under 4 meV more in the first or 8 meV in the second, and that gain is counted. One that runs out of steps may have up to 50 meV left. The size correction (after Kumagai and Oba) uses a static permittivity of 8.5 to 8.6 by axis.", "Only the nearest neighbours are listed, so longer bonds may be left out.", "The remaining notes are on the crystal's structure and ground state.", "The gap in r²SCAN+rVV10 is typically 20 to 30% too narrow, by our tests.", "With spin–orbit coupling a gap in r²SCAN+rVV10 is usually too narrow, so it needn't be nearer the real one than the gap without."], "caution": "Some of these results are doubtful; see the notes after them.", "structure": {"cell": {"a": 14.217, "b": 6.359, "c": 6.354, "beta": 116.51}, "sites": [["Mg", "4c", 0.1182, 0, 0.3837], ["Cd", "4c", 0.1219, 0.5252, 0.8632], ["Te", "2a", 0, 0.2572, 0], ["Te", "4c", 0.2498, 0.2652, 0.7406], ["Se", "2b", 0, 0.77, 0.5]], "relaxed_in": "r²SCAN+rVV10", "starting_structure": "a calculated one from the Open Quantum Materials Database"}, "values": {"host_band_gap_eV": 2.32, "stable_charges": [1, 0], "further_charges_may_be_stable": true, "transition_levels": [{"charges": "+1/0", "above_valence_band_eV": null, "below_conduction_band_eV": null}], "formation_energy_with_fermi_level_at_valence_band_top_eV": {"+1": -1.08, "0": null, "-1": 3.07}, "formation_energy_with_fermi_level_in_mid_gap_eV": 0.08, "growth_for_these_energies": {"favours_the_defect": "most", "chemical_potentials_from_elements_at_0_K_eV": {"In": -0.01, "Cd": -0.16}, "in_equilibrium_with": ["the phases into which the crystal would decompose, in its place", "solid CdTe from the Materials Project", "solid InTe (structure by analogy)"]}, "unpaired_electrons": {"+1": 0, "0": 1}}, "ground_state": {"method": "r²SCAN+rVV10", "program": "our DFT code", "energy_above_hull_meV_per_atom": 42, "magnetic_order": "none"}, "notes_on_the_results": {"notes": ["Aligned by the mean electrostatic potential, HSE06's valence-band top lies 0.26 eV below r²SCAN+rVV10's, and its conduction-band bottom 0.12 eV above r²SCAN+rVV10's, whose gap is 1.95 eV with the supercell's settings. These values leave out spin–orbit coupling, which narrows the ground state's gap by 0.20 eV. Unless it is said below, a deep level stays put while those edges move, so its depth changes by that edge's shift.", "It isn't known whether the defect can turn negative.", "At a charge of +1, it has 1 Se at 2.65 Å and 3 Te at 2.79 Å, where Cd had 1 Se at 2.68 Å and 3 Te at 2.82 Å. At a charge of 0 the defect has the localised electron. 37% of its orbital is on one In, with 15% on one Se and 36% in all on three Te nearby. The In's bond to Se, of 2.65 Å, lengthens by 0.18 Å, and its 3 bonds to Te, of 2.79 Å, lengthen by 0.18 Å.", "At a charge of −1 it or the atoms near it can rearrange, but the best such structure that was found misses being stable by 0.05 eV where it comes nearest: it has 1 Se at 2.83 Å, 2 Te at 3.01 Å, 2 Mg at 3.21 Å and 1 Cd at 3.29 Å, where Cd had 1 Se at 2.68 Å and 3 Te at 2.82 Å (of which 1 Te is now 4.09 Å away), and lies 1.7 Å off the site.", "These energies put the crystal 42 meV per atom above its competing phases of other formulas, so it is taken as level with them, which narrows the chemical potentials' range or fixes them.", "The following capture's numbers are only for information, and aren't settled, since the energy of one of its two charges isn't. At a charge of 0 the defect can capture a hole from the valence-band top, which frees 1.78 eV. The atoms then move, by 5.2 amu^½ Å in mass-weighted distance, and give 0.54 eV to phonons, so the emission peaks at 1.24 eV. Of that relaxation, 0.08 eV is the correction for the cell's size, mostly for the ions' polarisation beyond it. The motion and its forces are only those within the cell. By the forces that set off that motion, the phonons' mean energy is 18 meV, and so the Huang–Rhys factor is 30. That makes the band 0.23 eV wide at half its height in the cold, and 0.40 eV at 300 K. The two states' parabolas cross 0.72 eV up, which is the classical barrier to capture without light. Any error in HSE06's gap passes into these energies.", "At a charge of 0 the electron is loosely trapped. In our tests such ones came out up to 1.1 eV deeper than in HSE06, so that charge's energy and levels aren't settled.", "These numbers aren't settled, and are only for information. With the Fermi level at the valence-band top, the formation energy came out at 0.70 eV at a charge of 0. A localised carrier's energy is from an orbital of the distorted cell without it, and moves with its band edge from r²SCAN to HSE06. Counted from the valence-band top, the runs put the level (+1/0) at 1.78 eV.", "With the Fermi level less than 1.08 eV above the valence-band top its energy is below zero, so it would form until it had pushed the Fermi level back."], "on_the_method": {"known_error": "Twenty donors' levels were 0.15 eV from measured ones on average, but the seven deeper than 0.1 eV were 0.4 off and the worst 1.4; formation energies were 0.5 eV off for Schottky and Frenkel pairs, nearly all in halides, and a like calculation of neutral oxygen vacancies was 0.8 eV off."}}, "run_times": {"this_property": ["Our DFT code, r²SCAN single point, 2 runs (8 atoms): 16 s (32 k-points) and 25 s (147 k-points) on 4 vCPUs (Intel Xeon).", "Our DFT code, r²SCAN single point with band energies, 2 runs (8 atoms, 32 k-points): 8 s (bands at 5 k-points) and 28 s (bands at 85 k-points) on 4 vCPUs (Intel Xeon 6975P-C).", "Our DFT code, HSE06 single point (8 atoms, 32 k-points): 58 s on 16 vCPUs (AMD EPYC).", "Our DFT code, r²SCAN single point with band energies (8 atoms, 75 k-points, bands at 4 k-points): 17 s on 4 vCPUs (AMD EPYC).", "Our DFT code, r²SCAN DFPT Γ-point phonons, permittivity and Born charges with their ground state (8 atoms, 60 k-points, 6×6×6 k-mesh for the density and further k-points of its own for the field's response): 1.8 min on 16 vCPUs (AMD EPYC).", "pydefect, finite-size charge corrections, 17 runs: 2 to 4 s each on 4 vCPUs (AMD EPYC), summing to 50 s.", "Its runs, timed or not, include those on the perfect crystal, and any on an element, but not those behind its hull of competing phases."]}}